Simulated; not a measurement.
{"property": "how strain changes a hop's barrier", "host": "wurtzite AlN", "formula": "AlN", "defect": "B on a site of Al paired with a vacancy of Al", "symbol": "B_Al–v_Al", "method": "Plane-wave PAW DFT, in a supercell of 160 sites with one k-point away from Γ, Gaussian smearing of 0.01 eV and no symmetry, at 0 K and without vibrations, dispersion or spin–orbit coupling. The starts are the lowest form and the highest saddle of the lowest path for long-range travel that a search with elastic bands had found in r²SCAN, without strain and with an older build. That path keeps the vacancy within 4.4 Å of the guest. r²SCAN relaxed the atoms to 0.005 eV/Å without strain, and to 0.01 at each strain of the series. The saddle, to twice those forces, came from a minimum-mode search that tested its curvature and order once but not its ends, and was mostly followed by relaxations across that mode and our own Newton steps along it. HSE06 and PBEsol each moved the atoms again, without strain. Each method has its own lattice and elastic constants, and its cutoff's middle is 570 eV in r²SCAN, 510 eV in HSE06 and 510 eV in PBEsol. Each relaxed cell was searched for lower electronic states. A strained one starts from the unstrained structure and magnetic order, so another form may come lower under strain. Dipoles come from the stress less the perfect supercell's, averaged over the defect's own symmetry. Charged formation energies have Kumagai and Oba's correction, with r²SCAN's static permittivity and its slope in the strain. Their dipoles take the band edge's own slope, in place of the program's estimated offset. A barrier is a plain difference of energies.", "known_error": "This kind missed its check against measurements. The main methods missed five measured migration volumes, all small, by 93% of their mean size on average. Only one was in a host with a gap, germanium, where r²SCAN has the right sign but over twice the size. No saddle's anisotropy was checked. A migration volume can depend on the supercell's size, mostly in oxides and Ge. In r²SCAN a larger supercell changed 13 of 77 migration volumes by over 10% and 0.5 Å³, with a median of 19% among those. Ten of them were among the 32 in oxides, and two among the five in Ge.", "definitions": "Strain and stress are positive in tension. The conventional cell's a lies along x and its b in the plane of x and y, and tensors are listed as xx, yy, zz, yz, xz and xy. The elastic dipole is minus the formation energy's slope in the strain, with the atoms' chemical potentials fixed. The relaxation volume is that energy's slope in the pressure, where 1 Å³ is 6.24 meV/GPa. It's the crystal's change of volume at a fixed number of sites. An atom's listed neighbours are only its nearest, and may leave out bonds that are over about a tenth longer. So these volumes and the series leave out the new site that a vacancy's atom may take elsewhere, which its formation volume and enthalpy would include. A charged defect's values depend on where its electrons go, and have the Fermi level tied to the valence band's top unless they name the conduction band. Where a strain splits either edge, dipoles and slopes take its mean. The barrier is the saddle's energy over the lowest form's, which needn't lie beside it, and leaves out the defect's formation. The migration dipole is the saddle's less the mean over the lowest form's orientations, and a positive migration volume means that pressure raises the barrier. Under biaxial strain the crystal is a film on the named plane with a free face, and under uniaxial stress a bar along the named direction with free sides, both by linear elasticity. Slopes are for the printed orientation under each equivalent plane or direction. The series takes at each sign the one that lowers the energy most, as if the defect could turn, and does so for the form and the saddle separately, so it gives the easiest copy of this hop, which needn't be enough for long-range travel. The barrier's slopes hold only while a strain splits the lowest form's orientations by less than kT.", "notes": ["Another form lay within 0.15 eV of the lowest, and could fall below it under strain.", "This charge needn't be the stable one at a given Fermi level.", "Without strain, one such path runs only within one plane, or any equivalent one, and the search found none as low that spreads further.", "At a biaxial strain of +2% in r²SCAN, the lowest form may have changed its form, as an atom moved 0.46 Å and its energy is 56 meV lower than the stresses account for."], "host_crystal": {"space_group": "P6_3mc", "a_b_c_Å": {"r²SCAN": [3.107, 3.107, 4.979], "HSE06": [3.105, 3.105, 4.968], "PBEsol": [3.113, 3.113, 4.982]}, "volume_per_atom_Å3": {"r²SCAN": 10.41, "HSE06": 10.37, "PBEsol": 10.45}, "bulk_modulus_GPa": {"r²SCAN": 210, "HSE06": 212, "PBEsol": 200}, "elastic_constants_in_r²SCAN_GPa": {"C11": 407, "C12": 137, "C13": 105, "C33": 383, "C44": 123, "C66": 135}, "band_gap_eV": {"r²SCAN": 4.91, "HSE06": 5.62, "PBEsol": 4.11}, "gap_under_pressure_meV_per_GPa": {"r²SCAN": 42.1, "HSE06": 43.7, "PBEsol": 41.2}}, "lowest_form": {"charge": -3, "net_spin_μB": 0, "structure_in_r²SCAN": {"point_group_within_0.1_Å": "1", "in_words": "One B has 1 N at 1.50 Å and 3 N at 1.69 to 1.77 Å, and lies on a site of Al, which in the perfect crystal has 4 neighbours at a mean 1.89 Å. A site of Al, which in the perfect crystal has 4 neighbours at a mean 1.89 Å, is empty, with 4 N at 2.08 to 2.33 Å from its middle. The host's other largest moves are N by 0.43 Å and N by 0.42 Å.", "nearest_atoms_Å": ["B 0.80 -1.33 0.01", "N 0.95 0.06 -0.55", "N 0.77 -1.39 1.70", "N -0.62 -2.19 -0.53", "N 2.21 -2.25 -0.52", "N -2.52 0.35 -0.64", "N -0.80 3.32 -0.64", "N -0.80 1.33 2.32"]}, "Bader_charges_and_volumes_in_r²SCAN": "B +2.18 e and 2.1 Å³; the perfect host's Al +2.50 e and 3.7 Å³; the perfect host's N -2.50 e and 17.1 Å³", "elastic_dipole_eV": {"r²SCAN": [8.9, 10.6, -27.2, 0.5, 0.3, -3.1], "HSE06": [9.1, 11.0, -26.8, 0.4, 0.3, -3.0], "PBEsol": [8.0, 9.9, -27.7, 0.3, 0.3, -2.8]}, "relaxation_volume_Å3": {"r²SCAN": -3.1, "HSE06": -2.9, "PBEsol": -3.9}, "relaxation_volume_with_the_Fermi_level_at_the_conduction_band_Å3": {"r²SCAN": -23.4, "HSE06": -23.9, "PBEsol": -23.7}}, "saddle": {"charge": -3, "net_spin_μB": 0, "structure_in_r²SCAN": {"point_group_within_0.1_Å": "1", "in_words": "One B has 4 N at 1.56 to 1.74 Å, and lies 0.16 Å from a site of Al, which in the perfect crystal has 4 neighbours at a mean 1.89 Å. One Al lies between the sites, with 2 N at 1.75 to 1.83 Å. A site of Al, which in the perfect crystal has 4 neighbours at a mean 1.89 Å, is empty, with 1 N at 1.85 Å and 3 N at 2.01 to 2.18 Å from its middle. A site of Al, which in the perfect crystal has 4 neighbours at a mean 1.89 Å, is empty, with 3 N at 1.93 to 2.09 Å and 1 N at 2.32 Å from its middle. The host's other largest moves are N by 0.42 Å, N by 0.39 Å and N by 0.37 Å.", "nearest_atoms_Å": ["B 0.70 -1.68 -0.84", "Al -0.38 0.27 -0.02", "N 0.53 -1.60 0.71", "N 2.04 -2.41 -1.38", "N 0.79 -0.07 -1.38", "N -0.77 -2.40 -1.40", "N -1.05 1.17 1.34", "N -2.42 0.17 -1.33", "N -0.91 3.06 -1.43", "N 2.28 1.22 1.01", "N 0.62 0.24 3.99"]}, "Bader_charges_and_volumes_in_r²SCAN": "B +2.18 e and 2.0 Å³; Al +2.46 e and 4.6 Å³", "elastic_dipole_eV": {"r²SCAN": [7.0, 11.6, -23.9, 4.8, -5.8, 3.3], "HSE06": [7.0, 11.7, -23.7, 4.9, -6.0, 3.2], "PBEsol": [5.9, 10.2, -25.3, 4.6, -5.8, 2.8]}, "relaxation_volume_Å3": {"r²SCAN": -2.4, "HSE06": -2.3, "PBEsol": -3.7}, "relaxation_volume_with_the_Fermi_level_at_the_conduction_band_Å3": {"r²SCAN": -22.7, "HSE06": -23.3, "PBEsol": -23.5}}, "hop": {"largest_moves_between_its_ends": "Al by (-1.5, 0.8, -2.3) Å", "barrier_eV": {"r²SCAN": 1.98, "HSE06": 1.96, "PBEsol": 1.82}, "migration_dipole_eV": {"r²SCAN": [-2.7, 1.8, 3.4, 4.8, -5.8, 3.3], "HSE06": [-2.9, 1.7, 3.1, 4.9, -6.0, 3.2], "PBEsol": [-2.9, 1.3, 2.5, 4.6, -5.8, 2.8]}, "migration_volume_Å3": {"r²SCAN": 0.8, "HSE06": 0.6, "PBEsol": 0.3}, "slopes_of_the_barrier": {"meV_per_%_of_biaxial_strain": {"(0 0 1)": {"r²SCAN": 27, "HSE06": 30, "PBEsol": 31}}, "meV_per_%_of_strain_under_uniaxial_stress": {"[1 0 0]": {"r²SCAN": 39, "HSE06": 41, "PBEsol": 38}, "[1 1 0]": {"r²SCAN": -41, "HSE06": -40, "PBEsol": -34}, "[0 1 0]": {"r²SCAN": 32, "HSE06": 31, "PBEsol": 29}}}, "classical_rates_with_an_assumed_prefactor_of_1e13_per_s": {"at_400_°C": {"log10_of_hops_per_s": {"r²SCAN": -1.8, "HSE06": -1.7, "PBEsol": -0.6}, "factor_at_1_GPa_of_pressure": {"r²SCAN": 0.92, "HSE06": 0.94, "PBEsol": 0.96}, "range_of_the_methods_in_decades": 1.2}, "at_1000_°C": {"log10_of_hops_per_s": {"r²SCAN": 5.2, "HSE06": 5.3, "PBEsol": 5.8}, "factor_at_1_GPa_of_pressure": {"r²SCAN": 0.96, "HSE06": 0.97, "PBEsol": 0.98}, "range_of_the_methods_in_decades": 0.6}}}, "agreement_of_the_methods": "Each of the defect's volumes and slopes has 3 methods. Of the 9 that aren't close to zero, they agree on every sign, and their range is a median 12% of the largest size.", "series_in_r²SCAN": {"hydrostatic_pressure": {"volume_change_%": [-1.5, 0.0, 1.5], "pressure_GPa": [3.24, 0.0, -3.05], "lowest_form": {"mean_distance_from_B_to_its_1_nearest_N_Å": [1.496, 1.498, 1.499], "mean_distance_from_an_empty_site_of_Al_to_its_neighbours_Å": [2.154, 2.181, 2.207]}, "saddle": {"mean_distance_from_B_to_its_4_nearest_N_Å": [1.645, 1.653, 1.662], "mean_distance_from_an_empty_site_of_Al_to_its_neighbours_less_any_that_has_left_its_site_Å": [2.051, 2.071, 2.091]}, "barrier_eV": [1.988, 1.977, 1.959]}, "biaxial_strain_on_(0 0 1)": {"strain_%": [-2.0, -1.0, 0.0, 1.0, 2.0], "stress_GPa": [-10.58, -5.08, 0.0, 4.68, 8.97], "volume_change_per_unit_strain": 1.45, "lowest_form": {"mean_distance_from_B_to_its_1_nearest_N_Å": [1.489, 1.494, 1.498, 1.499, 1.443], "mean_distance_from_an_empty_site_of_Al_to_its_neighbours_Å": [2.109, 2.144, 2.181, 2.212, 2.256]}, "saddle": {"mean_distance_from_B_to_its_4_nearest_N_Å": [1.633, 1.643, 1.653, 1.664, 1.677], "mean_distance_from_an_empty_site_of_Al_to_its_neighbours_less_any_that_has_left_its_site_Å": [2.021, 2.044, 2.071, 2.097, 2.12]}, "barrier_eV": [1.897, 1.943, 1.977, 1.997, 2.13]}, "uniaxial_stress_along_[1 0 0]_unless_another_is_named": {"strain_%": [-1.0, 0.0, 1.0], "stress_GPa": [-3.56, 0.0, 3.39], "volume_change_per_unit_strain": 0.52, "lowest_form": {"direction": ["[1 1 0]", null, "[0 1 0]"], "mean_distance_from_B_to_its_1_nearest_N_Å": [1.492, 1.498, 1.497], "mean_distance_from_an_empty_site_of_Al_to_its_neighbours_Å": [2.168, 2.181, 2.194]}, "saddle": {"direction": ["[1 0 0]", null, "[1 1 0]"], "mean_distance_from_B_to_its_4_nearest_N_Å": [1.649, 1.653, 1.658], "mean_distance_from_an_empty_site_of_Al_to_its_neighbours_less_any_that_has_left_its_site_Å": [2.062, 2.071, 2.081]}, "barrier_eV": [1.965, 1.977, 1.972]}}, "run_times": ["r²SCAN relaxation and search for lower states of the perfect supercell, in the DFT code (160 atoms): 79 s on 8 vCPUs (AMD EPYC).", "r²SCAN relaxation and search for lower states, in the DFT code, 2 runs (159 atoms): 90 to 93 s each on 8 vCPUs (AMD EPYC).", "r²SCAN relaxations and searches for lower states under strain of the perfect supercell, in the DFT code, 5 runs (160 atoms): 119 to 241 s each on 8 vCPUs (AMD EPYC).", "r²SCAN relaxations and searches for lower states under strain, in the DFT code (159 atoms): 567 s on 8 vCPUs (AMD EPYC).", "r²SCAN saddle search and search for lower states, in the DFT code (159 atoms): 347 s on 8 vCPUs (AMD EPYC).", "r²SCAN saddle searches and searches for lower states under strain, in the DFT code (159 atoms): 549 s on 8 vCPUs (AMD EPYC).", "HSE06 relaxation and search for lower states of the perfect supercell, in the DFT code (160 atoms): 27 s on one H200.", "HSE06 relaxation and search for lower states, in the DFT code (159 atoms): 26 s on one H200.", "HSE06 saddle search and search for lower states, in the DFT code (159 atoms): 29 s on one H200.", "PBEsol relaxation and search for lower states of the perfect supercell, in the DFT code (160 atoms): 36 s on 8 vCPUs (AMD EPYC).", "PBEsol relaxation and search for lower states, in the DFT code (159 atoms): 46 s on 8 vCPUs (AMD EPYC).", "PBEsol saddle search and search for lower states, in the DFT code (159 atoms): 53 s on 8 vCPUs (AMD EPYC)."]}